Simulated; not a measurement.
{"material": "amorphous SiO₂/largely crystalline HfO₂ with an oxide layer of 75% Tl and 25% Lu", "family": "dipole layers between amorphous silica and largely crystalline hafnia", "design": {"dopant": "Tl", "codopant": "Lu", "share": 25}, "added_cations_1e14_per_cm2": {"Lu": 1.81, "Tl": 5.44}, "method": "Learned potentials made this structure. NEP89 quenched the two films, and PET-MAD relaxed them, and then, with every mass set to 25 u, melted the middle of the stack at 5000 K, held it at 3200 K for 4.5 ps, cooled it to 1400 K in 9 ps and then to 100 K, and relaxed it. r²SCAN at 500 eV (PAW, Γ point, dipole correction) then relaxed it for up to 12 steps, towards 0.12 eV/Å. Atoms tagged 0 stayed where the potentials put them, and those tagged 2 moved as one body. The undoped stacks' and crystalline oxides' values were calculated beforehand in the DFT code, with the same PAW files. A threshold shift is the vacuum step of a blank, which is the same stack with a layer of HfO₂, less this stack's.", "check_against_measurements": "This method missed its check: for six elements, differences between mean shifts were 0.32 V off, where 0.25 was allowed and predicting no change gives 0.44. That supports a large change's direction, and not its size. The other quantities are unchecked. No measured shift was compared for Lu. No measured shift was compared for Tl.", "limits": "There is no silicon channel, gate metal or fixed charge, and the layer was put at the interface by hand. The potentials have no explicit long-range electrostatics. PET-MAD's energies favour large dipoles more than r²SCAN's do, so it probably exaggerates differences between layers. The slab's free faces can set its gap. The melt's height is fixed by an assumed volume for each oxide, which the added thickness mostly repeats.", "note": "This is one small glass. Its step scatters from glass to glass by 0.6 to 1.2 V, depending on the layer, so only the mean of many is a prediction. A state's shares are as the DFT code divides it among the atoms, and another division would give other shares.", "zero_of_the_shifts": "The blank only adds HfO₂ to HfO₂, which should shift nothing, yet its vacuum step lies 0.26 ± 0.05 V from that of the stack with no layer, for an unknown cause. So the zero of these shifts is unsure by about that much, and those from the blank were mostly more negative than the measured ones.", "threshold_shift_of_all_cells_V": {"mean": -0.872, "standard_error": 0.071, "cells": 125, "mean_from_the_stack_with_no_layer": -0.607}, "r2SCAN": {"vacuum_step_hafnia_less_silica_eV": -0.938, "slab_gap_eV": 3.188, "highest_filled_state_shares": {"O": 0.64, "Si": 0.0, "Hf": 0.04, "Lu": 0.01, "Tl": 0.3}, "lowest_empty_state_shares": {"O": 0.32, "Si": 0.01, "Hf": 0.05, "Lu": 0.01, "Tl": 0.61}, "threshold_shift_V": 0.19, "largest_force_left_eV_per_angstrom": 0.105, "dopants": {"Lu": {"effective_coordination_number": 5.05, "oxygen_bond_angstrom": 2.229, "share_of_its_oxygens_on_Si": 0.4, "share_of_its_oxygens_on_Hf": 0.7}, "Tl": {"effective_coordination_number": 3.82, "oxygen_bond_angstrom": 2.623, "share_of_its_oxygens_on_Si": 0.15, "share_of_its_oxygens_on_Hf": 0.85}}, "Si_O_Si_bridges": 46, "oxygens_on_one_Si": 4, "O_O_bonds": 0}, "structure_from_the_learned_potentials": {"cell_angstrom": [10.5, 10.5, 29.0], "elements": "O Si Si O Si Si O O O O O O O O Si Si O Si O O Si O Si O O O O O O O O O Si Si Si Si O Si O O O O O O O O O Si Si Si O O Si O Si Si Si O O Si O Si O O O O O O O O Si O O O O Hf O Hf Hf O O Hf O O Hf O O O O O O O O O Hf O O O O Hf Hf O Hf Hf Hf O O Hf O Hf O O Hf Hf Hf O Hf O Hf Hf O Hf O O O O O O O O O O O O Hf O O Hf O O Hf Hf O O Lu O Lu Tl Tl O O Tl O Tl Tl O O Tl", "tags": "00111101010010011110101010000111100000111001111110000100010111100000100121211221211121122222111212121221122221222221121211111112212111122221121211111111111111", "positions_angstrom": [[3.792, 8.636, 7.698], [7.759, 6.128, 5.965], [9.53, 0.669, 9.06], [6.175, 9.126, 12.166], [10.138, 8.897, 8.653], [3.312, 0.102, 11.913], [2.529, 9.743, 5.768], [3.963, 5.151, 9.848], [0.84, 8.974, 7.572], [9.686, 7.386, 9.049], [9.82, 1.981, 8.1], [0.315, 0.647, 6.08], [0.098, 10.059, 9.768], [5.934, 2.507, 5.674], [5.158, 8.145, 8.439], [6.18, 0.244, 11.837], [8.325, 3.326, 11.787], [3.14, 1.34, 9.099], [4.74, 0.828, 12.336], [5.305, 6.587, 8.057], [0.982, 1.506, 13.624], [7.894, 6.068, 7.576], [5.104, 5.125, 12.483], [7.062, 10.428, 5.628], [6.559, 3.03, 9.759], [6.581, 5.103, 5.516], [7.075, 1.338, 7.826], [5.059, 8.904, 5.391], [7.426, 7.683, 5.556], [5.046, 8.243, 10.038], [4.821, 6.741, 12.308], [6.253, 0.488, 10.241], [7.439, 4.094, 10.631], [0.003, 4.905, 6.103], [1.467, 10.311, 6.853], [2.9, 5.617, 5.898], [6.392, 8.9, 7.696], [5.436, 4.038, 5.982], [3.789, 4.176, 12.077], [5.506, 5.201, 17.593], [8.823, 1.296, 10.344], [0.161, 3.307, 5.95], [8.515, 2.015, 5.777], [6.398, 4.968, 11.487], [3.556, 9.005, 12.115], [1.578, 2.915, 14.127], [2.892, 2.783, 9.788], [8.752, 1.766, 11.873], [6.099, 1.61, 9.069], [7.073, 1.446, 6.208], [10.377, 5.223, 7.702], [4.625, 1.343, 8.406], [3.629, 8.592, 6.062], [8.53, 5.011, 9.808], [6.535, 8.962, 6.057], [9.963, 1.967, 6.48], [4.356, 5.309, 8.321], [2.088, 0.622, 12.814], [9.2, 5.596, 5.382], [2.911, 4.18, 10.659], [3.063, 0.292, 10.332], [4.884, 8.192, 11.65], [8.915, 9.914, 8.166], [1.372, 5.433, 5.43], [4.016, 4.548, 5.31], [2.956, 5.472, 7.523], [5.168, 4.098, 7.597], [2.117, 0.875, 7.927], [10.15, 1.659, 12.645], [3.246, 7.139, 5.49], [9.157, 5.873, 8.555], [7.526, 0.874, 12.538], [4.31, 7.445, 23.689], [4.947, 0.804, 18.719], [0.813, 10.259, 23.645], [6.903, 9.508, 16.048], [7.11, 2.731, 17.756], [0.812, 3.639, 22.155], [4.313, 8.891, 22.167], [0.745, 7.85, 15.728], [6.065, 5.054, 21.673], [2.653, 7.537, 19.633], [3.529, 6.159, 15.686], [8.808, 9.499, 15.335], [4.312, 3.638, 22.157], [7.437, 10.114, 17.898], [3.131, 7.626, 17.703], [6.064, 10.304, 21.683], [0.812, 5.005, 23.63], [7.81, 10.258, 23.644], [7.814, 5.006, 23.63], [2.563, 5.053, 21.674], [7.461, 3.96, 19.985], [6.435, 7.62, 15.62], [4.146, 0.619, 16.808], [7.81, 2.201, 23.685], [10.057, 0.709, 17.598], [7.81, 7.446, 23.688], [0.422, 0.775, 14.949], [6.061, 6.301, 23.26], [0.152, 9.726, 16.29], [4.31, 2.199, 23.688], [0.812, 8.892, 22.17], [1.774, 6.487, 16.68], [5.004, 6.998, 16.878], [2.563, 2.524, 21.872], [9.562, 7.778, 21.878], [7.812, 8.892, 22.168], [9.561, 10.305, 21.688], [5.96, 9.302, 19.211], [6.061, 7.778, 21.877], [2.562, 10.305, 21.685], [9.561, 6.299, 23.26], [9.56, 1.057, 23.269], [2.562, 6.3, 23.26], [1.035, 6.456, 18.696], [8.758, 3.881, 18.294], [0.812, 2.201, 23.684], [9.0, 10.452, 19.148], [6.062, 1.053, 23.266], [5.617, 0.335, 15.389], [9.754, 7.34, 19.366], [4.764, 3.584, 19.985], [2.235, 0.058, 16.838], [8.766, 5.893, 18.449], [3.954, 2.514, 16.27], [5.149, 9.161, 17.296], [9.561, 2.526, 21.874], [4.316, 10.257, 23.641], [9.778, 8.683, 17.976], [4.313, 5.004, 23.63], [4.129, 8.919, 20.053], [8.018, 8.771, 20.028], [10.482, 3.11, 18.688], [6.229, 2.25, 19.414], [9.563, 5.053, 21.672], [6.06, 2.525, 21.873], [7.811, 3.64, 22.155], [2.563, 7.779, 21.877], [3.949, 6.106, 19.87], [5.79, 5.454, 19.55], [2.562, 1.056, 23.267], [0.858, 8.625, 20.108], [0.812, 7.445, 23.689], [0.5, 2.615, 16.564], [1.442, 4.679, 10.901], [3.38, 4.042, 14.986], [2.608, 3.977, 18.891], [0.182, 4.948, 12.713], [7.783, 1.176, 20.023], [1.574, 4.526, 16.301], [6.841, 2.755, 15.217], [6.09, 7.357, 18.795], [1.931, 0.751, 19.478], [8.676, 6.005, 15.54], [5.27, 4.685, 14.006], [9.26, 3.694, 16.329], [8.853, 8.468, 13.106]]}, "structure_after_r2SCAN": {"cell_angstrom": [10.5, 10.5, 29.0], "elements": "O Si Si O Si Si O O O O O O O O Si Si O Si O O Si O Si O O O O O O O O O Si Si Si Si O Si O O O O O O O O O Si Si Si O O Si O Si Si Si O O Si O Si O O O O O O O O Si O O O O Hf O Hf Hf O O Hf O O Hf O O O O O O O O O Hf O O O O Hf Hf O Hf Hf Hf O O Hf O Hf O O Hf Hf Hf O Hf O Hf Hf O Hf O O O O O O O O O O O O Hf O O Hf O O Hf Hf O O Lu O Lu Tl Tl O O Tl O Tl Tl O O Tl", "tags": "00111101010010011110101010000111100000111001111110000100010111100000100121211221211121122222111212121221122221222221121211111112212111122221121211111111111111", "positions_angstrom": [[3.792, 8.636, 7.698], [7.759, 6.128, 5.965], [9.481, 0.652, 9.021], [6.135, 9.13, 12.173], [10.127, 8.894, 8.635], [3.26, 0.042, 11.863], [2.529, 9.743, 5.768], [4.03, 5.101, 9.849], [0.84, 8.974, 7.572], [9.678, 7.387, 9.044], [9.82, 1.981, 8.1], [0.315, 0.647, 6.08], [0.044, 10.06, 9.757], [5.934, 2.507, 5.674], [5.158, 8.145, 8.439], [6.112, 0.228, 11.818], [8.368, 3.293, 11.727], [3.141, 1.324, 9.103], [4.657, 0.822, 12.265], [5.305, 6.587, 8.057], [0.962, 1.576, 13.409], [7.894, 6.068, 7.576], [5.166, 5.138, 12.461], [7.062, 10.428, 5.628], [6.549, 3.015, 9.759], [6.581, 5.103, 5.516], [7.075, 1.338, 7.826], [5.059, 8.904, 5.391], [7.426, 7.683, 5.556], [5.049, 8.239, 10.031], [4.846, 6.73, 12.279], [6.201, 0.446, 10.216], [7.457, 4.072, 10.605], [0.003, 4.905, 6.103], [1.467, 10.311, 6.853], [2.9, 5.617, 5.898], [6.392, 8.9, 7.696], [5.436, 4.038, 5.982], [3.809, 4.209, 12.099], [5.228, 5.151, 17.182], [8.691, 1.245, 10.26], [0.161, 3.307, 5.95], [8.515, 2.015, 5.777], [6.443, 4.97, 11.458], [3.52, 8.952, 12.088], [1.573, 3.047, 13.47], [2.907, 2.746, 9.849], [8.686, 1.708, 11.794], [6.095, 1.593, 9.073], [7.073, 1.446, 6.208], [10.377, 5.223, 7.702], [4.625, 1.343, 8.406], [3.629, 8.592, 6.062], [8.544, 4.988, 9.784], [6.535, 8.962, 6.057], [9.963, 1.967, 6.48], [4.356, 5.309, 8.321], [2.021, 0.507, 12.77], [9.2, 5.596, 5.382], [2.939, 4.18, 10.659], [3.016, 0.226, 10.282], [4.883, 8.184, 11.642], [8.915, 9.897, 8.093], [1.372, 5.433, 5.43], [4.016, 4.548, 5.31], [2.956, 5.472, 7.523], [5.168, 4.098, 7.597], [2.117, 0.875, 7.927], [10.092, 1.452, 12.494], [3.246, 7.139, 5.49], [9.157, 5.873, 8.555], [7.439, 0.899, 12.486], [4.162, 7.428, 23.237], [4.864, 0.772, 18.197], [0.664, 10.242, 23.192], [6.927, 9.542, 15.594], [6.99, 2.777, 17.335], [0.664, 3.623, 21.702], [4.164, 8.874, 21.715], [0.65, 7.959, 15.216], [5.916, 5.038, 21.22], [2.547, 7.557, 19.169], [3.446, 6.266, 15.107], [8.848, 9.704, 14.961], [4.163, 3.622, 21.704], [7.378, 10.133, 17.47], [3.148, 7.49, 17.279], [5.916, 10.288, 21.23], [0.663, 4.988, 23.177], [7.661, 10.242, 23.192], [7.666, 4.989, 23.177], [2.414, 5.036, 21.221], [7.292, 3.964, 19.561], [6.534, 7.61, 15.25], [4.028, 0.494, 16.321], [7.661, 2.184, 23.233], [10.195, 0.748, 17.462], [7.661, 7.429, 23.236], [0.5, 1.09, 14.88], [5.912, 6.284, 22.807], [0.192, 9.828, 16.038], [4.161, 2.182, 23.235], [0.664, 8.876, 21.717], [1.724, 6.594, 16.139], [4.961, 6.946, 16.349], [2.414, 2.508, 21.42], [9.414, 7.761, 21.426], [7.663, 8.875, 21.716], [9.412, 10.288, 21.236], [5.867, 9.253, 18.708], [5.912, 7.761, 21.424], [2.413, 10.289, 21.233], [9.412, 6.283, 22.807], [9.412, 1.041, 22.816], [2.413, 6.284, 22.807], [0.922, 6.554, 18.153], [8.638, 3.944, 17.953], [0.663, 2.184, 23.232], [8.909, 10.465, 18.813], [5.913, 1.037, 22.814], [5.576, 0.357, 14.999], [9.662, 7.381, 18.909], [4.598, 3.542, 19.545], [2.225, -0.368, 16.412], [8.613, 5.95, 18.036], [3.383, 2.326, 15.867], [5.103, 9.093, 16.805], [9.412, 2.509, 21.422], [4.167, 10.24, 23.189], [9.661, 8.728, 17.532], [4.164, 4.988, 23.178], [4.015, 8.941, 19.577], [7.9, 8.757, 19.583], [10.367, 3.279, 18.5], [6.097, 2.239, 18.956], [9.414, 5.036, 21.22], [5.911, 2.509, 21.421], [7.662, 3.623, 21.703], [2.414, 7.762, 21.425], [3.847, 6.15, 19.545], [5.643, 5.466, 19.118], [2.413, 1.039, 22.815], [0.74, 8.644, 19.662], [0.663, 7.428, 23.236], [0.542, 2.748, 16.449], [1.502, 4.79, 10.794], [3.272, 4.025, 14.589], [2.579, 4.124, 18.429], [0.163, 5.022, 12.562], [7.646, 1.188, 19.599], [1.477, 4.648, 15.765], [7.03, 2.789, 14.865], [5.996, 7.307, 18.337], [2.171, 0.829, 19.078], [8.665, 6.177, 15.254], [5.367, 4.674, 13.97], [9.246, 3.683, 16.054], [9.662, 8.669, 12.918]]}, "run_times": ["melt and quench of 2 cells with the learned potential PET-MAD, 64 runs (158 atoms): 1,978 to 5,809 s each on 4 vCPUs (AMD EPYC, Intel Xeon).", "r²SCAN relaxation, 126 runs (158 atoms): 113 to 1,008 s each on 16 vCPUs (AMD EPYC, Intel Xeon).", "HSE06 single point, 3 runs (158 atoms): 393 to 486 s each on 16 vCPUs (AMD EPYC)."]}